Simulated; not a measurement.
{"title": "HCl breaking the last Si–O back bond of (*O)SiCl₃, with H₂O as the proton's relay, on α-cristobalite SiO₂(101) with 4.9 Cl per nm² (after 2 HCl)", "sort": "cleavage of the last back bond", "process": "chemical etching, by neutral molecules or atoms in a vacuum, with no ions, light or solvent", "equation": "(*O)SiCl₃ + HCl(g) + H₂O(g) → *OH + H₂O(g) + SiCl₄(g)", "notation": "A star marks an atom that is bound to the rest of the solid, a dot a dangling bond, and (g) one molecule or atom in the gas.", "surface": "α-cristobalite SiO₂(101) with 4.9 Cl per nm². The surface had already been through (*O)₃SiCl + HCl(g) → (*O)₂SiCl₂ + *OH. Then came (*O)₂SiCl₂ + HCl(g) → (*O)SiCl₃ + *OH. Each earlier step gave the lowest such product that a search found, whatever its barrier.", "molecules": ["HCl, hydrogen chloride", "H₂O, water"], "series": [{"series": "A molecule breaks one of a surface atom's bonds (the etchant: HCl; the surface: α-cristobalite SiO₂(101) with 4.9 Cl per nm²; the site: 1; the bond: to *O (a back bond); the atom's end groups: Cl₃; the atom's bonds to the solid: 1; the earlier steps: 2 × HCl)", "what_changes": "the proton's relay", "here": "H₂O"}, {"series": "A molecule breaks one of a surface atom's bonds (the etchant: HCl; the proton's relay: H₂O; the atom's end groups: Cl₃; the atom's bonds to the solid: 1; the earlier steps: 2 × HCl; the kind of bond: one to the solid)", "what_changes": "the surface and its site", "here": "α-cristobalite SiO₂(101) with 4.9 Cl per nm²; site 1; (*O)SiCl₃; bond to *O (a back bond)"}, {"series": "A molecule breaks one of a surface atom's bonds (the etchant: HCl; the proton's relay: H₂O; the surface: α-cristobalite SiO₂(101) with 4.9 Cl per nm²; the site: 1; the atom's end groups at first: Cl; the kind of bond: one to the solid; the earlier steps' gas: HCl)", "what_changes": "the number of earlier steps on that atom", "here": "2, (*O)SiCl₃, bond to *O (a back bond)"}, {"series": "A molecule breaks one of a surface atom's bonds (the etchant: HX; the proton's relay: H₂O; the surface: α-cristobalite SiO₂(101) with 4.9 X per nm²; the site: 1; the bond: to *O (a back bond); the atom's end groups: X₃; the atom's bonds to the solid: 1; the earlier steps: 2 × HX)", "what_changes": "the halogen X", "here": "Cl"}], "method": {"slab": "The slab was cut from the bulk crystal, with two sheets of tetrahedra. Its lowest layers are held at the bulk's places, and their cut bonds are capped with H. Its top was annealed with the learned potential PET-MAD-S 1.6, and r²SCAN+rVV10 then chose among several forms. For this record DFT relaxed all but the 40 held atoms of the slab's 108 (Si₃₂H₁₀O₅₆Cl₁₀), in a periodic cell of 12.86 by 12.86 Å at 99° (1.63 nm²) that is 25 Å high. The cell's sides and the held atoms' places were set beforehand, with our DFT code, another plane-wave PAW code.", "dft": "Plane-wave PAW DFT in VASP 6.6.1, with a cutoff of 500 eV, the Γ point alone, Gaussian smearing of 0.01 eV and a dipole correction. Each gas is one molecule in a box, at the same cutoff. The PAW datasets are VASP's Cl_h, H_GW, O_GW_new and Si, whose projectors are applied in real space on slabs. Structures were converged on r²SCAN+rVV10's own forces, to 0.03 eV/Å unless a doubt says otherwise, by our optimiser, in which a learned potential only chooses the next point. Each energy is then a single point from a fresh start, with its total moment held at a whole number. Where a closed shell on a slab had orbitals that polarise easily, or a narrow gap, a start with opposed moments was tried too, and a triplet if that won, if the gap was narrow or, in r²SCAN+rVV10, if one atom had filled and empty levels close together. A molecule with a small gap was tried at other total moments. Other methods began from r²SCAN+rVV10's moments, and on a slab kept an open shell's total. The lowest state is given, and that search can miss a lower one. The values in HSE06-D3(BJ), rev-vdW-DF2 and RPBE are such single points on r²SCAN+rVV10's structures, and not those methods' own minima or saddles. RPBE has no dispersion term, so can put a state that dispersion binds, as it does a large adsorbed molecule, far too high. Short launches in RPBE start each run, seed its spins, and print the charges of r²SCAN+rVV10's orbitals, which they then hold still. Their energies and forces, of which VASP can warn, aren't used. HSE06's exact exchange is on VASP's coarser grid (PRECFOCK = Fast), which by an estimate puts about 1% of such cases off by 0.02 to 0.05 eV, or over 10% of a small value.", "search": "Paths were searched with the potential PET-MAD (PET-MAD-S 1.6, learned from r²SCAN without spin), with D3(BJ) added. From 1 choice of reacting atoms it relaxed 162 poses with the bonds half made, tried to climb from 12 of them to saddles, and drove the bonds from 16 other starts, and found 18 paths, repeats included. 8 of the lowest paths were then tried in DFT. The record gives one that runs downhill from the gas if there is one, and otherwise the lowest, preferring those without side reactions. Each saddle has a negative curvature in DFT, and was followed down on both sides. A lower path, or another reaction altogether, may exist. Any barrier between the gas and the path's start wasn't searched for in DFT. Beside those counts, a second search from 30 new starts, with another learned potential, offered DFT two further paths. The path that is given came from it. The lowest product was also sought by a second search, from new starts. Adsorbed forms were then sought again, by 236 relaxations on PET-MAD, this time also keeping those in which a proton passes to a base. DFT relaxed none of the new forms.", "clusters": "A value “on a cluster” is the slab's in HSE06-D3(BJ), plus the named method's less HSE06-D3(BJ)'s on H6Cl4O2Si2, which is cut from each structure around the reacting atoms, with H on its 3 cut bonds. A gas is its own cluster. Those runs are PySCF's, all-electron and scalar-relativistic (X2C), with density fitting and no counterpoise correction. The functionals are in x2c-TZVPPall with added diffuse functions, and the VV10 and rVV10 terms are evaluated on densities that were converged without them. CCSD(T) is on restricted Hartree–Fock orbitals in x2c-TZVPPall, with a frozen core, and without the empty natural orbitals that MP2 and HSE06 hardly fill. MP2 adds those orbitals and the step to x2c-QZVPPall with diffuse functions, without extrapolating. Whatever the cluster leaves out, such as most of a molecule's binding by dispersion, stays the hybrid's. As a test of the cut, the change from r²SCAN+rVV10 to HSE06-D3(BJ) in the barrier differs by 0.02 eV between cluster and slab, or 1% of that value. In six steps of deposition, ωB97M-V's values on a cluster lay a mean 0.07 eV (6%) from its values on the whole slab in our DFT code, mostly binding more, and 0.19 eV (25%) for one adsorption.", "zero_point_terms": "They are harmonic, from the vibrations of 11 atoms at and around the reacting bonds, with all the others held. DFT's are from central differences of 0.03 Å, which soften the turning of an X–H, so that a free H₂'s or HF's reads up to about 200i cm⁻¹. "}, "known_errors": ["Where 17 saddles from the same search were set against experiments, mostly for small molecules on silicon and metals, r²SCAN+rVV10's energy from the gas was off by 0.38 eV on average (70% of their mean size), and too low in 16. Against seven measured activation energies of eliminations from silanes, halodisilanes and germanes in the gas, r²SCAN+rVV10 with zero-point terms was off by 0.18 eV on average (8%), and missed our mark on the changes between like reactions (0.28 eV off, or about 100% of their mean size). On those molecules ωB97M-V (7%) and CCSD(T) (5%) met our marks. The highest step of one atom's removal didn't predict the measured activation energies of eight whole etches of Si and SiO₂, and missed our mark. Three of those, all by halogens or their atoms, had a stage for which no path to a stable product was found, and the other five were off by 0.8 eV on average (about 80%). These checks, and any counts of repeated searches, are from calculations in our DFT code, another code. The quickest 26 of 28 steps that were searched afresh in both codes had the same sort of outcome, though in one a search found only a part of the path. Their r²SCAN+rVV10 barriers and other energies differed by a mean 0.018 eV (under 2%), and by at most 0.05 eV but for two reaction energies (0.13 and 0.28 eV), whose searches probably found different products. The other 2 weren't compared.", "In a random 44 steps with a whole barrier, a harder search from another seed moved that by a mean 0.04 eV (3%), and lowered no highest saddle by over 0.05 eV, but in two it found only a barrier 0.3 or 0.5 eV (5 or 48%) higher. Of eight with a partial or stray path, it lowered one by 1.05 eV (75% of those barriers' mean). Of 11 with no barrier, it gave a saddle in one. ", "Energies are electronic ones, extrapolated to no smearing, with no zero-point, thermal or entropy terms and no spin–orbit coupling. They hold for this slab and coverage, and the slab's size wasn't varied for this case.", "A lower adsorbed form may still lie nearby. ", "A surface that earlier steps prepared may not be in its lowest form. "], "reacting_bonds": {"mechanism_searched": "The reacting Si atom gains Cl, and the O atom from which it parts gains H. The proton goes by way of H₂O, which takes it and gives up one of its own.", "site_and_mechanism": "by a relay", "bonds_to_form": ["Si81–Cl109", "O111–H110", "O85–H112"], "bonds_to_break": ["Cl109–H110", "O111–H112", "Si81–O85"]}, "outcome": "Two saddles were found on the path.", "values": [{"quantity": "barrier", "definition": "The energy of saddle 2 less that of the adsorbed complex. It's the path's largest rise from a minimum to a later saddle. The path itself starts 0.12 eV above the latter, and no barrier between those two was calculated.", "eV": {"r²SCAN+rVV10": 1.56, "CCSD(T) on a cluster": 1.81, "HSE06-D3(BJ)": 1.64, "rev-vdW-DF2": 1.5, "RPBE": 2.08, "ωB97M-V on a cluster": 1.64}, "agreement": "The slab's 3 methods with dispersion span 0.14 eV, or 9% of r²SCAN+rVV10's value.", "zero_point_term_to_add_eV": {"r²SCAN+rVV10": 0.05}}, {"quantity": "saddle's energy from the gas", "definition": "The energy of saddle 2 less that of the reactants apart. It's negative where the saddle lies below the gas's level.", "eV": {"r²SCAN+rVV10": 0.85, "CCSD(T) on a cluster": 1.26, "HSE06-D3(BJ)": 1.01, "rev-vdW-DF2": 0.87, "RPBE": 2.26, "ωB97M-V on a cluster": 1.05}, "agreement": "The slab's 3 methods with dispersion agree on the sign, and span 0.16 eV, or 19% of r²SCAN+rVV10's value. RPBE, without dispersion, has the same sign as r²SCAN+rVV10.", "zero_point_term_to_add_eV": {"r²SCAN+rVV10": 0.21}}, {"quantity": "reverse barrier", "definition": "The energy of saddle 2 less that of the path's end. It's the largest such rise on the way back from the path's end.", "eV": {"r²SCAN+rVV10": 1.58, "CCSD(T) on a cluster": 1.78, "HSE06-D3(BJ)": 1.72, "rev-vdW-DF2": 1.57, "RPBE": 2.77, "ωB97M-V on a cluster": 1.66}, "agreement": "The slab's 3 methods with dispersion span 0.15 eV, or 9% of r²SCAN+rVV10's value.", "zero_point_term_to_add_eV": {"r²SCAN+rVV10": -0.02}}, {"quantity": "largest rise", "definition": "Each method's own largest rise from one state to a later one, between the reactants and the products, among the states that it calculated. In r²SCAN+rVV10 it's from the adsorbed complex to saddle 2.", "eV": {"r²SCAN+rVV10": 1.56, "CCSD(T) on a cluster": 1.81, "HSE06-D3(BJ)": 1.64, "rev-vdW-DF2": 1.5, "RPBE": 2.26, "ωB97M-V on a cluster": 1.64}, "agreement": "The slab's 3 methods with dispersion span 0.14 eV, or 9% of r²SCAN+rVV10's value.", "zero_point_term_to_add_eV": {"r²SCAN+rVV10": 0.05}}, {"quantity": "adsorption energy", "definition": "The energy of the adsorbed complex less that of the reactants apart. It's negative where the gas binds, before it reacts. Only places near the reacting sites were searched.", "eV": {"r²SCAN+rVV10": -0.71, "CCSD(T) on a cluster": -0.55, "HSE06-D3(BJ)": -0.62, "rev-vdW-DF2": -0.63, "RPBE": 0.19, "ωB97M-V on a cluster": -0.58}, "agreement": "The slab's 3 methods with dispersion agree on the sign, and span 0.09 eV, or 13% of r²SCAN+rVV10's value. RPBE, without dispersion, has the opposite sign to r²SCAN+rVV10.", "zero_point_term_to_add_eV": {"r²SCAN+rVV10": 0.16}}, {"quantity": "reaction energy", "definition": "The energy of the products apart less that of the reactants apart. It's negative where the step releases energy. The surface after was relaxed from this path's end, and may not be in its lowest form.", "eV": {"r²SCAN+rVV10": 0.4, "CCSD(T) on a cluster": 0.55, "HSE06-D3(BJ)": 0.44, "rev-vdW-DF2": 0.35, "RPBE": -0.55, "ωB97M-V on a cluster": 0.49}, "agreement": "The slab's 3 methods with dispersion agree on the sign, and span 0.09 eV, or 23% of r²SCAN+rVV10's value. RPBE, without dispersion, has the opposite sign to r²SCAN+rVV10.", "zero_point_term_to_add_eV": {"r²SCAN+rVV10": 0.12}}, {"quantity": "reaction energy before anything leaves", "definition": "The energy of the path's end less that of the reactants apart.", "eV": {"r²SCAN+rVV10": -0.73, "CCSD(T) on a cluster": -0.52, "HSE06-D3(BJ)": -0.71, "rev-vdW-DF2": -0.7, "RPBE": -0.51, "ωB97M-V on a cluster": -0.61}, "agreement": "The slab's 3 methods with dispersion agree on the sign, and span 0.03 eV, or 4% of r²SCAN+rVV10's value. RPBE, without dispersion, has the same sign as r²SCAN+rVV10.", "zero_point_term_to_add_eV": {"r²SCAN+rVV10": 0.22}}, {"quantity": "desorption energy of what leaves", "definition": "The energy of the products apart less that of the path's end. It includes the surface's relaxation afterwards, and no barrier to it was searched for.", "eV": {"r²SCAN+rVV10": 1.12, "CCSD(T) on a cluster": 1.07, "HSE06-D3(BJ)": 1.15, "rev-vdW-DF2": 1.06, "RPBE": -0.04, "ωB97M-V on a cluster": 1.1}, "agreement": "The slab's 3 methods with dispersion agree on the sign, and span 0.09 eV, or 8% of r²SCAN+rVV10's value. RPBE, without dispersion, has the opposite sign to r²SCAN+rVV10.", "zero_point_term_to_add_eV": {"r²SCAN+rVV10": -0.1}}], "rate_constants": {"about": "log₁₀ of rates in s⁻¹ over one saddle at one site, by harmonic transition-state theory. Each takes its method's energies, and r²SCAN+rVV10's quantum vibrations of the atoms that the zero-point terms cover, with those under 50 cm⁻¹ raised to that. The spread is that of the methods with dispersion. It isn't the whole error, since tunnelling, other paths, anharmonic motion and the other atoms' entropy are left out. None is given where a barrier is too low for the theory, or from a molecule that the method binds by under 3kT. They haven't been checked against measurements, and aren't rates of growth or etching.", "tables": [{"of": "From the adsorbed complex over saddle 2. The molecule can desorb instead, so this doesn't rank gases by how readily they react.", "rates": [{"celsius": 25, "log10_per_second": {"r²SCAN+rVV10": -16.1, "CCSD(T) on a cluster": -20.2, "HSE06-D3(BJ)": -17.4, "rev-vdW-DF2": -15.0, "RPBE": null, "ωB97M-V on a cluster": -17.4}, "spread_in_decades": 5.2}, {"celsius": 250, "log10_per_second": {"r²SCAN+rVV10": -4.7, "CCSD(T) on a cluster": -7.0, "HSE06-D3(BJ)": -5.4, "rev-vdW-DF2": -4.1, "RPBE": null, "ωB97M-V on a cluster": -5.4}, "spread_in_decades": 2.9}, {"celsius": 600, "log10_per_second": {"r²SCAN+rVV10": 1.3, "CCSD(T) on a cluster": -0.1, "HSE06-D3(BJ)": 0.9, "rev-vdW-DF2": 1.7, "RPBE": null, "ωB97M-V on a cluster": 0.8}, "spread_in_decades": 1.8}]}, {"of": "Backwards from the path's end over saddle 2. The molecule can desorb instead, so this doesn't rank gases by how readily they react.", "rates": [{"celsius": 25, "log10_per_second": {"r²SCAN+rVV10": -15.3, "CCSD(T) on a cluster": -18.7, "HSE06-D3(BJ)": -17.7, "rev-vdW-DF2": -15.2, "RPBE": null, "ωB97M-V on a cluster": -16.7}, "spread_in_decades": 3.5}, {"celsius": 250, "log10_per_second": {"r²SCAN+rVV10": -4.2, "CCSD(T) on a cluster": -6.1, "HSE06-D3(BJ)": -5.6, "rev-vdW-DF2": -4.1, "RPBE": null, "ωB97M-V on a cluster": -5.0}, "spread_in_decades": 2.0}, {"celsius": 600, "log10_per_second": {"r²SCAN+rVV10": 1.7, "CCSD(T) on a cluster": 0.5, "HSE06-D3(BJ)": 0.9, "rev-vdW-DF2": 1.7, "RPBE": null, "ωB97M-V on a cluster": 1.2}, "spread_in_decades": 1.2}]}]}, "notes": ["Where two minima follow each other on the path, the saddle between them wasn't located. They can differ in conformation or in bonding.", "A separate search over sites and conformers found no product of this equation alone that lies more than 0.05 eV below this path's."], "states": {"about": "All of these are r²SCAN+rVV10's, unless a key names another method. An atom's number is its place in the cell, and a bonded neighbour is any atom within about 1.3 times the sum of the covalent radii, which at a saddle can be a mere contact. Energies count from the surface before the step, with any arriving gas far away. An imaginary wavenumber is from DFT's curvature along a direction that the optimiser's model gave, so its size is roughly a lower limit. Stiff vibrations are the harmonic ones above 1300 cm⁻¹, of the atoms around the reacting bonds alone. A slab's gap and edges are those of the whole thin slab at its k-points, surface states and underside included, so they aren't the material's own. Where a molecule has no bound empty level, its LUMO is a state of its box. The dipole is the whole cell's, and is positive where its positive end is on top. Bader's charges are from VASP's smooth valence density, in basins that critic2 found, and in tests lay up to 0.23 e from those of our DFT code (about 6% of Si's, and 10% of H's). ", "in_order": [{"state": "the surface before the step", "is": "a minimum", "lengths_Å": {"Si81–O85": 1.62}, "bonded_neighbours_Å": {"Si81": "O85 1.62, Cl101 2.01, Cl105 2.02, Cl107 2.03", "O85": "Si81 1.62, Si61 1.63"}, "bader_charges_e": {"Si81": 3.0, "O85": -1.62}, "gap_eV": {"r²SCAN+rVV10": 6.57, "HSE06-D3(BJ)": 7.47}, "band_edges_from_the_vacuum_eV": {"r²SCAN+rVV10": {"highest_filled": -8.27, "lowest_empty": -1.7}, "HSE06-D3(BJ)": {"highest_filled": -8.94, "lowest_empty": -1.47}}, "dipole_e_Å": -0.5, "angles_deg": {"Si81–O85–Si61": 143}}, {"state": "the first arriving gas", "is": "a molecule of HCl", "lengths_Å": {"Cl109–H110": 1.28}, "stiff_vibrations_per_cm": [2979], "bonded_neighbours_Å": {"Cl109": "H110 1.28", "H110": "Cl109 1.28"}, "bader_charges_e": {"Cl109": -0.3, "H110": 0.3}, "homo_lumo_gap_eV": {"r²SCAN+rVV10": 7.79, "HSE06-D3(BJ)": 8.3}}, {"state": "the second arriving gas", "is": "a molecule of H₂O", "lengths_Å": {"O111–H112": 0.96}, "stiff_vibrations_per_cm": [1629, 3778, 3882], "bonded_neighbours_Å": {"O111": "H112 0.96, H113 0.96", "H112": "O111 0.96"}, "bader_charges_e": {"O111": -1.25, "H112": 0.62}, "homo_lumo_gap_eV": {"r²SCAN+rVV10": 7.19, "HSE06-D3(BJ)": 7.95}}, {"state": "the adsorbed complex", "is": "a minimum off the path, the lowest that was found with the gas whole, which may lie at another site", "energy_eV": -0.71, "lengths_Å": {"O111–H110": 1.92, "Cl109–H110": 1.3, "O111–H112": 0.97, "O111–H108": 1.76, "H113–Cl101": 2.19}, "stiff_vibrations_per_cm": [1617, 2694, 3611, 3701], "bonded_neighbours_Å": {"Cl101": "Si81 2.05", "H108": "O78 0.98", "Cl109": "H110 1.30", "H110": "Cl109 1.30", "O111": "H112 0.97, H113 0.97", "H112": "O111 0.97", "H113": "O111 0.97"}, "bader_charges_e": {"Cl101": -0.72, "H108": 0.72, "Cl109": -0.39, "H110": 0.36, "O111": -1.34, "H112": 0.66, "H113": 0.68, "sum over the atoms from the gas": -0.02}, "gap_eV": {"r²SCAN+rVV10": 6.05, "HSE06-D3(BJ)": 7.01}, "dipole_e_Å": -0.66}, {"state": "the path's start", "is": "a minimum", "energy_eV": -0.59, "lengths_Å": {"Si81–Cl109": 4.98, "O111–H110": 1.74, "O85–H112": 5.12, "Cl109–H110": 1.32, "O111–H112": 0.97, "Si81–O85": 1.62}}, {"state": "saddle 1", "is": "a saddle", "energy_eV": 0.7, "lengths_Å": {"Si81–Cl109": 2.27, "O111–H110": 1.02, "O85–H112": 3.89, "Cl109–H110": 1.96, "O111–H112": 1.0, "Si81–O85": 1.73}, "angles_deg": {"H110–Cl109–Si81": 93, "O85–Si81–Cl109": 86, "Cl109–H110–O111": 159, "H112–O111–H110": 110, "O111–H112–O85": 66, "Si81–O85–H112": 92}, "stiff_vibrations_per_cm": [1591, 1650, 2825, 3113, 3202], "bonded_neighbours_Å": {"Si81": "O85 1.73, Cl105 2.09, Cl101 2.11, Cl107 2.14, Cl109 2.27", "O85": "Si61 1.63, Si81 1.73", "Cl109": "Si81 2.27", "H110": "O111 1.02", "O111": "H113 1.00, H112 1.00, H110 1.02", "H112": "O111 1.00"}, "bader_charges_e": {"Si81": 2.92, "O85": -1.61, "Cl109": -0.7, "H110": 0.69, "O111": -1.33, "H112": 0.7}, "gap_eV": {"r²SCAN+rVV10": 4.57, "HSE06-D3(BJ)": 5.5}, "dipole_e_Å": -0.7}, {"state": "intermediate 1", "is": "a minimum", "energy_eV": 0.52, "lengths_Å": {"Si81–Cl109": 2.14, "O111–H110": 1.04, "O85–H112": 3.89, "Cl109–H110": 2.86, "O111–H112": 0.98, "Si81–O85": 1.78}}, {"state": "intermediate 2", "is": "a minimum", "energy_eV": 0.6, "lengths_Å": {"Si81–Cl109": 2.14, "O111–H110": 1.06, "O85–H112": 2.77, "Cl109–H110": 2.93, "O111–H112": 1.02, "Si81–O85": 1.77}}, {"state": "saddle 2", "is": "a saddle", "energy_eV": 0.85, "lengths_Å": {"Si81–Cl109": 2.14, "O111–H110": 1.08, "O85–H112": 1.73, "Cl109–H110": 2.98, "O111–H112": 1.01, "Si81–O85": 1.88}, "angles_deg": {"H110–Cl109–Si81": 88, "O85–Si81–Cl109": 86, "Cl109–H110–O111": 91, "H112–O111–H110": 99, "O111–H112–O85": 150, "Si81–O85–H112": 88}, "stiff_vibrations_per_cm": [1310, 1509, 1658, 2018, 3047, 3726], "bonded_neighbours_Å": {"Si81": "O85 1.88, Cl105 2.04, Cl101 2.09, Cl109 2.14, Cl107 2.15", "O85": "Si61 1.63, Si81 1.88", "Cl109": "Si81 2.14", "H110": "O111 1.08", "O111": "H113 0.97, H112 1.01, H110 1.08", "H112": "O111 1.01"}, "bader_charges_e": {"Si81": 2.92, "O85": -1.59, "Cl109": -0.72, "H110": 0.7, "O111": -1.32, "H112": 0.7}, "gap_eV": {"r²SCAN+rVV10": 4.99, "HSE06-D3(BJ)": 5.89}, "dipole_e_Å": -0.9}, {"state": "the path's end", "is": "a minimum", "energy_eV": -0.73, "lengths_Å": {"Si81–Cl109": 2.02, "O111–H110": 0.98, "O85–H112": 1.01, "Cl109–H110": 3.27, "O111–H112": 1.58, "Si81–O85": 4.05}, "stiff_vibrations_per_cm": [1595, 2914, 3572, 3787], "bonded_neighbours_Å": {"Si81": "Cl105 2.01, Cl107 2.02, Cl109 2.02, Cl101 2.04", "O85": "H112 1.01, Si61 1.62", "Cl109": "Si81 2.02", "H110": "O111 0.98", "O111": "H113 0.96, H110 0.98", "H112": "O85 1.01"}, "bader_charges_e": {"Si81": 2.89, "O85": -1.48, "Cl109": -0.72, "H110": 0.68, "O111": -1.32, "H112": 0.68}, "gap_eV": {"r²SCAN+rVV10": 6.56, "HSE06-D3(BJ)": 7.45}, "dipole_e_Å": -0.28}, {"state": "the surface after the step", "is": "a minimum", "lengths_Å": {"O85–H112": 0.98}, "stiff_vibrations_per_cm": [3567], "bonded_neighbours_Å": {"O85": "H112 0.98, Si61 1.63", "H112": "O85 0.98"}, "bader_charges_e": {"O85": -1.47, "H112": 0.69}, "gap_eV": {"r²SCAN+rVV10": 6.77, "HSE06-D3(BJ)": 7.73}, "band_edges_from_the_vacuum_eV": {"r²SCAN+rVV10": {"highest_filled": -8.52, "lowest_empty": -1.75}, "HSE06-D3(BJ)": {"highest_filled": -9.24, "lowest_empty": -1.51}}, "dipole_e_Å": -0.58}, {"state": "the first leaving gas", "is": "a molecule of H₂O", "lengths_Å": {"O111–H110": 0.96}, "stiff_vibrations_per_cm": [1637, 3783, 3887], "bonded_neighbours_Å": {"H110": "O111 0.96", "O111": "H110 0.96, H113 0.96"}, "bader_charges_e": {"H110": 0.62, "O111": -1.24}, "homo_lumo_gap_eV": {"r²SCAN+rVV10": 7.2, "HSE06-D3(BJ)": 7.96}}, {"state": "the second leaving gas", "is": "a molecule of SiCl₄", "lengths_Å": {"Si81–Cl109": 2.02}, "bonded_neighbours_Å": {"Si81": "Cl101 2.02, Cl109 2.02, Cl105 2.02, Cl107 2.02", "Cl109": "Si81 2.02"}, "bader_charges_e": {"Si81": 2.9, "Cl109": -0.73}, "homo_lumo_gap_eV": {"r²SCAN+rVV10": 7.12, "HSE06-D3(BJ)": 7.91}}]}, "structures": {"about": "Positions in Å of the reacting groups and the atoms that hold them, with the vacuum along +z. The minima and saddles are r²SCAN+rVV10's. The slab is periodic in its plane, so two bonded atoms may be printed a cell apart.", "the path's start": "Si61 7.56 13.97 11.80; Si81 6.64 12.82 14.50; O85 6.70 13.16 12.91; Cl101 6.39 14.50 15.57; Cl105 8.33 11.89 15.09; Cl107 5.08 11.58 14.85; Cl109 3.33 14.67 17.72; H110 3.45 15.66 16.86; O111 3.61 16.94 15.69; H112 3.41 16.59 14.81; H113 4.50 17.30 15.62", "saddle 1": "Si61 7.58 13.91 11.87; Si81 7.03 12.53 14.66; O85 6.84 13.04 13.02; Cl101 7.12 14.41 15.60; Cl105 9.03 11.95 14.38; Cl107 6.99 11.27 16.39; Cl109 4.81 12.07 14.62; H110 4.31 13.97 14.57; O111 4.35 14.97 14.76; H112 3.96 15.48 13.99; H113 5.32 15.16 14.92", "saddle 2": "Si61 7.61 13.95 11.90; Si81 7.24 12.69 14.93; O85 6.89 13.25 13.18; Cl101 7.32 14.70 15.51; Cl105 9.00 11.78 14.42; Cl107 7.39 12.04 16.98; Cl109 5.36 11.66 14.82; H110 4.30 13.96 13.26; O111 4.77 14.65 13.93; H112 5.73 14.36 13.83; H113 4.52 14.49 14.85", "the path's end": "Si61 7.60 13.97 11.78; Si81 6.38 11.72 16.67; O85 6.80 13.12 12.90; Cl101 5.85 13.50 17.52; Cl105 8.17 11.93 15.79; Cl107 6.46 10.31 18.10; Cl109 4.96 11.23 15.31; H110 4.36 14.11 13.88; O111 5.15 14.52 14.29; H112 6.22 13.65 13.53; H113 5.04 14.43 15.25"}, "run_times": ["search for the lowest product with the learned potential PET-MAD and D3(BJ), 4 runs (106 to 113 atoms): 230 to 477 s each on 16 vCPUs (AMD EPYC).", "relaxations with the learned potential PET-MAD and D3(BJ) (108 atoms): 493 s on 8 vCPUs (AMD EPYC).", "search for the step's paths with the learned potential PET-MAD and D3(BJ) (113 atoms): 4,831 s on 16 vCPUs (AMD EPYC).", "starts for a second search with the learned potential PET-MAD and D3(BJ) (113 atoms): 533 s on 8 vCPUs (AMD EPYC).", "searches for saddles and their ends with a learned potential, and not DFT (113 atoms): 117 s on one shared H100.", "single points on a second search's paths with the learned potential PET-MAD and D3(BJ) (113 atoms): 118 s on 4 vCPUs (Intel Xeon).", "first guesses at the step's saddles with the learned potential PET-MAD and D3(BJ) (110 atoms): 375 s on 16 vCPUs (AMD EPYC).", "relaxations with a learned potential, and not DFT (105 atoms): 21 s on one shared H100.", "checks of the proposed structures with the learned potential PET-MAD and D3(BJ) (110 atoms): 29 s on 8 vCPUs (AMD EPYC).", "search for adsorbed complexes with the learned potential PET-MAD and D3(BJ), 2 runs (113 atoms): 570 to 573 s each on 16 vCPUs (AMD EPYC).", "single points of a molecule or a capped cluster in HSE06-D3(BJ), ωB97M-V, r²SCAN+rVV10, in a triple-zeta basis, in PySCF, 10 runs (2 to 14 atoms): 6 to 136 s each on 8 vCPUs (AMD EPYC).", "CCSD(T) of a molecule or a capped cluster in a triple-zeta basis, with MP2 in a quadruple-zeta one, in PySCF, 6 runs (2 to 9 atoms): 6 to 100 s each on 8 vCPUs (AMD EPYC, Intel Xeon).", "CCSD(T) of a molecule or a capped cluster in a triple-zeta basis, with MP2 in a quadruple-zeta one, in PySCF, 4 runs (14 atoms): 260 to 564 s each on 16 vCPUs (AMD EPYC)."]}